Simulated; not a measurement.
{"formula": "K2HgSnSe4", "space_group": "I-42m", "property": "band gap under pressure", "method": {"name": "r²SCAN+rVV10, from cells of slightly less and more volume with the shape and atoms relaxed, at 0 K", "program": "dft", "known_error": "In our tests of r²SCAN on nine mostly stiff crystals without moments, the gap's dE/d ln V was on average 1.0 eV from the measured one and its dE/dP 7 meV per GPa, though a soft crystal's error per GPa can be many times that."}, "notes": ["The slopes leave out spin–orbit coupling, which can change them.", "The remaining notes are on the crystal's structure and ground state.", "The gap in r²SCAN+rVV10 is typically 20 to 30% too narrow, by our tests."], "values": {"gap_slope_with_pressure_meV_per_GPa": null, "gap_slope_with_log_volume_eV": null, "least_direct_gap_slope_with_log_volume_eV": -1.14, "hydrostatic_bulk_modulus_GPa": 25.5}, "structure": {"cell": {"a": 8.007, "c": 6.994}, "sites": [["K", "4c", 0, 0.5, 0], ["Hg", "2a", 0, 0, 0], ["Sn", "2b", 0, 0, 0.5], ["Se", "8i", 0.1743, 0.1743, 0.2685]], "relaxed_in": "r²SCAN+rVV10", "starting_structure": "a measured one from the Crystallography Open Database"}, "ground_state": {"method": "r²SCAN+rVV10", "program": "dft", "energy_above_hull_meV_per_atom": 0, "band_gap_eV": 1.93, "band_gap_with_spin_orbit_eV": 1.85, "magnetic_order": "none"}, "notes_on_the_results": {"notes": ["With 2% less and more volume (steps of 0.02 in ln V), and the shape and atoms relaxed, the pressure changes by +0.54 and −0.48 GPa, which is a bulk modulus of 25.5 GPa. Each 1% of volume changes a by 0.39% and c by 0.22%.", "The r²SCAN+rVV10 gap changes by −26 meV when squeezed and by +10 meV when stretched. Those make no single slope, as the bottom of the conduction bands moves to another k-point when stretched. The squeezed side alone gives a dE/d ln V of 1.29 eV and the stretched side 0.51, and neither counts as a result.", "The least direct gap changes by +22 meV when squeezed and by −23 meV when stretched, so its dE/d ln V is −1.14 eV and its dE/dP is 44.8 meV per GPa."]}, "run_times": {"this_property": ["r²SCAN+rVV10 relaxation in a fixed cell, 5 runs (8 atoms, 192 k-points): from 9 s (1 step) to 17 s (4 steps) on 16 vCPUs (AMD EPYC), summing to 62 s.", "r²SCAN+rVV10 single point with band energies, 3 runs (8 atoms, 45 k-points, bands at 41 k-points): 18 to 19 s each on 4 vCPUs (AMD EPYC), summing to 56 s.", "Together these used 20 vCPU-minutes."]}}